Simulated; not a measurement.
{"formula": "ZrSe2S", "space_group": "P2_1/m", "property": "orbital make-up of the electronic states", "method": {"name": "r²SCAN+rVV10, with Löwdin's projections of the states", "program": "our DFT code", "known_error": "In our tests on 61 crystals, our DFT code and VASP agreed within 0.05 eV on a centre and 1 point on a share nine times in ten, but another choice of orbitals often changes a share by 10 to 60% of itself, and typically moves a centre by 0.1 eV, or by 0.3 for an early metal's d and 0.7 for a metal's p."}, "notes": ["Our DFT code projects the states on free atoms' orbitals, made orthogonal by Löwdin's method, and our own script averages over energy, so counts and shares are approximate.", "A shell's centre is the mean energy of the middle 80% of its filled states, over all its element's atoms, and its marks are the means around their 10% and 90% points. Its count includes its share of the bonds, so a formally empty shell has one too.", "Energies are from the valence-band top, and states are counted down to −17 eV. A shell may have gaps between its marks, so its centre is a mean and needn't be a level. Weight in a distant band can pull a mark far out, and the centre too.", "The shares of the highest filled and the lowest empty state are means over any states that are degenerate with them. Those within 0.3 eV can differ, since a flatter band nearby can outweigh that state.", "The rest of the states lies in shells that aren't named, such as most elements' outer s, or in no orbital, as between the atoms. Most metals' empty p shells aren't projected on, so their neighbours' counts and shares take in part of that weight.", "These states are calculated without spin–orbit coupling, which would split Se 4p."], "caution": "The crystal's structure or ground state is in some doubt; see the notes after the results.", "structure": {"cell": {"a": 5.288, "b": 3.709, "c": 9.36, "beta": 97.61}, "sites": [["Zr", "2e", 0.2167, 0.25, 0.3536], ["Se", "2e", 0.0512, 0.25, 0.8226], ["Se", "2e", 0.6108, 0.25, 0.8305], ["S", "2e", 0.7375, 0.25, 0.4497]], "relaxed_in": "r²SCAN+rVV10", "starting_structure": "a calculated one from the Open Quantum Materials Database"}, "values": {"filled_shells": {"Zr 4d": {"electrons_per_atom": 2.7, "centre_eV": null, "lower_mark_eV": null, "upper_mark_eV": -0.6}, "Se 4p": {"electrons_per_atom": 4.2, "centre_eV": -2.71, "lower_mark_eV": -5.8, "upper_mark_eV": -0.6}, "S 3p": {"electrons_per_atom": 4.7, "centre_eV": -2.63, "lower_mark_eV": -4.5, "upper_mark_eV": -1.0}}, "shares_within_0.3_eV_of_the_valence_band_top_percent": {"Se 4p": 64, "Zr 4d": 23, "S 3p": 11, "the rest": 2}, "shares_within_0.3_eV_of_the_conduction_band_bottom_percent": {"Se 4p": 78, "Zr 4d": 9, "S 3p": 2, "the rest": 11}, "shares_of_the_highest_filled_state_percent": {"Se 4p": 65, "Zr 4d": 34, "the rest": 1}, "shares_of_the_lowest_empty_state_percent": {"Se 4p": 78, "Zr 4d": 9, "S 3p": 3, "the rest": 11}}, "ground_state": {"method": "r²SCAN+rVV10", "program": "our DFT code", "energy_above_hull_meV_per_atom": 0, "magnetic_order": "none"}, "notes_on_the_results": {"notes": ["Part of Zr 4d lies far down, among the s bands, which pull its lower mark down to −9.6 eV, and can pull its centre too, which comes out at −2.92 eV, so neither is given as a value.", "The remaining notes are on the crystal's structure and ground state.", "At its size, the gap in r²SCAN+rVV10 is typically 20 to 40% too narrow, by our tests, and can be under half the real one."]}, "run_times": {"this_property": ["Our DFT code, r²SCAN+rVV10 single point with density of states (8 atoms, 105 k-points, 990-point k-mesh for the density of states): 16 s on 16 vCPUs (AMD EPYC)."]}}